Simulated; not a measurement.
{"formula": "C8H13ClN4O3", "space_group": "C2", "property": "Bader charges", "method": {"name": "r²SCAN+rVV10, with Bader's analysis of the density", "program": "our DFT code", "known_error": "In our tests on over 100 crystals, our DFT code's and VASP's mean charges of an element differed by 0.01 e in the median, and by about 0.3 e at most, in perchlorates, where our DFT code's match a calculation with all the electrons."}, "notes": ["Sites are numbered by element in the order of the structure's list, and are given only where an element's atoms differ by 0.05 e or more.", "A Bader charge is not an oxidation state: in a salt it's usually smaller, and in an alloy it also counts how the atoms share the space.", "Our own script averages the atoms' charges, and gives any maximum of the density on a bond between two like atoms of a non-metal or metalloid to those atoms.", "The remaining notes are on the crystal's structure and ground state.", "In a crystal of molecules, the gap in r²SCAN+rVV10 was typically 35 to 45% narrower than by G₀W₀ in our tests."], "structure": {"cell": {"a": 16.655, "b": 6.795, "c": 9.593, "beta": 107.99}, "sites": [["C", "4c", 0.0186, 0, 0.2095], ["C", "4c", 0.097, 0.9935, 0.3434], ["C", "4c", 0.1038, 0.4737, 0.2336], ["C", "4c", 0.124, 0.5139, 0.4698], ["C", "4c", 0.1299, 0.0885, 0.8434], ["C", "4c", 0.1881, 0.4552, 0.3045], ["C", "4c", 0.1998, 0.1249, 0.7739], ["C", "4c", 0.2416, 0.9285, 0.7574], ["H", "4c", 0.0087, 0.8559, 0.1555], ["H", "4c", 0.0014, 0.5309, 0.3113], ["H", "4c", 0.0302, 0.1032, 0.1303], ["H", "4c", 0.0459, 0.0609, 0.638], ["H", "4c", 0.0692, 0.466, 0.1186], ["H", "4c", 0.1133, 0.5372, 0.5742], ["H", "4c", 0.1738, 0.1916, 0.6661], ["H", "4c", 0.1927, 0.8343, 0.6874], ["H", "4c", 0.197, 0.8185, 0.1869], ["H", "4c", 0.2031, 0.7028, 0.0339], ["H", "4c", 0.2298, 0.3851, 0.8876], ["H", "4c", 0.2337, 0.3551, 0.1367], ["H", "4c", 0.2571, 0.4666, 0.5395], ["O", "4c", 0.0916, 0.0463, 0.4642], ["O", "4c", 0.1463, 0.0838, 0.9778], ["O", "4c", 0.1648, 0.9334, 0.3219], ["N", "4c", 0.0538, 0.0568, 0.7475], ["N", "4c", 0.0657, 0.5102, 0.3387], ["N", "4c", 0.1989, 0.4811, 0.4516], ["N", "4c", 0.238, 0.764, 0.1328], ["Cl", "4c", 0.1172, 0.5687, 0.8412]], "relaxed_in": "r²SCAN+rVV10", "starting_structure": "a measured one from the Crystallography Open Database"}, "values": {"mean_charges_e": {"C": 0.75, "H": 0.29, "O": -1.28, "N": -1.3, "Cl": -0.76}, "charges_of_unlike_sites_e": {"C1": 0.35, "C2": 1.75, "C3": 0.41, "C4": 1.1, "C5": 1.58, "C6": 0.44, "C7": 0.31, "C8": 0.05, "H1": 0.06, "H2": 0.52, "H3": 0.08, "H4": 0.5, "H5": 0.14, "H6": 0.18, "H7": 0.09, "H8": 0.08, "H9": 0.53, "H10": 0.48, "H11": 0.48, "H12": 0.08, "H13": 0.58, "N1": -1.32, "N2": -1.36, "N3": -1.36, "N4": -1.16}, "mean_basin_volumes_Å3": {"C": 7.4, "H": 4.4, "O": 17.3, "N": 13.3, "Cl": 32.8}}, "ground_state": {"method": "r²SCAN+rVV10", "program": "our DFT code", "energy_above_hull_meV_per_atom": 147, "magnetic_order": "none"}, "run_times": {"this_property": ["Our DFT code, r²SCAN+rVV10 single point with Bader charges (58 atoms, 100 k-points): 42 s on 16 vCPUs (AMD EPYC)."]}}